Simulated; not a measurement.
{"formula": "Lu5Re2C7", "space_group": "Cmmm", "property": "orbital make-up of the electronic states", "method": {"name": "r²SCAN, with Löwdin's projections of the states", "program": "our DFT code", "known_error": "In our tests on 61 crystals, our DFT code and VASP agreed within 0.05 eV on a centre and 1 point on a share nine times in ten, but another choice of orbitals often changes a share by 10 to 60% of itself, and typically moves a centre by 0.1 eV, or by 0.3 for an early metal's d and 0.7 for a metal's p."}, "notes": ["Our DFT code projects the states on free atoms' orbitals, made orthogonal by Löwdin's method, and our own script averages over energy, so counts and shares are approximate.", "A shell's centre is the mean energy of the middle 80% of its filled states, over all its element's atoms, and its marks are the means around their 10% and 90% points. Its count includes its share of the bonds, so a formally empty shell has one too.", "Energies are from the Fermi level, and states are counted down to −12 eV, or −17 for Lu 5d and C 2p. A shell may have gaps between its marks, so its centre is a mean and needn't be a level. Weight in a distant band can pull a mark far out, and the centre too.", "Densities of states are of both spins, and are converged to about 5%, except beside narrow peaks and in dips. Those at the Fermi level are averaged over about 0.1 eV, so beside a steep edge they take in its tail.", "The rest of the states lies in shells that aren't named, such as most elements' outer s, or in no orbital, as between the atoms. Most metals' empty p shells aren't projected on, so their neighbours' counts and shares take in part of that weight.", "The d shell of Lu is wide enough to take in part of the neighbours' states, so its weight in the filled states and at the Fermi level can be too high.", "r²SCAN puts Lu's filled 4f levels too high, so their centre is too shallow.", "These states are calculated without spin–orbit coupling, which would split Lu 4f and Re 5d."], "values": {"filled_shells": {"Lu 5d": {"electrons_per_atom": 2.1, "centre_eV": -3.84, "lower_mark_eV": null, "upper_mark_eV": -0.9}, "Lu 4f": {"electrons_per_atom": 14.0, "centre_eV": -4.34, "lower_mark_eV": -4.5, "upper_mark_eV": -4.2}, "Re 5d": {"electrons_per_atom": 5.5, "centre_eV": -3.6, "lower_mark_eV": -7.4, "upper_mark_eV": -1.0}, "C 2p": {"electrons_per_atom": 3.2, "centre_eV": -4.43, "lower_mark_eV": -8.0, "upper_mark_eV": -1.8}}, "states_at_the_fermi_level_per_eV_per_atom": 0.19, "mean_states_per_eV_per_atom_in_ranges_from_the_fermi_level": {"−1.5 to 0 eV": 0.32, "−0.3 to 0 eV": 0.21, "0 to 0.3 eV": 0.19, "0 to 1.5 eV": 0.28}, "shares_at_the_fermi_level_percent": {"Lu 5d": 35, "Re 5d": 34, "C 2p": 25, "Lu 4f": 1, "the rest": 6}, "states_at_the_fermi_level_per_eV_per_atom_of_its_element": {"Lu 5d": 0.19, "Lu 4f": 0.005, "Re 5d": 0.46, "C 2p": 0.097}}, "structure": {"cell": {"a": 7.892, "b": 14.16, "c": 3.327}, "sites": [["Lu", "2a", 0, 0, 0], ["Lu", "8q", 0.2073, 0.3706, 0.5], ["Re", "4i", 0, 0.2158, 0], ["C", "2b", 0.5, 0, 0], ["C", "4e", 0.25, 0.25, 0], ["C", "4g", 0.3289, 0, 0], ["C", "4j", 0, 0.1227, 0.5]], "relaxed_in": "r²SCAN", "starting_structure": "a calculated one from the Materials Project"}, "ground_state": {"method": "r²SCAN", "program": "our DFT code", "energy_above_hull_meV_per_atom": 0, "magnetic_order": "none"}, "notes_on_the_results": {"notes": ["Part of Lu 5d lies far down, among the s bands, which pull its lower mark down to −10.4 eV, so that isn't given as a value.", "Within 1.5 eV of the Fermi level the density of states, per eV and atom and averaged over about 0.1 eV, is highest (0.64) at −1.35 eV. Within 1.5 eV of the Fermi level it is lowest (0.15) at −0.65 eV."]}, "run_times": {"this_property": ["Our DFT code, r²SCAN single point with density of states (14 atoms, 275 k-points, 2,000-point k-mesh for the density of states): 53 s on 16 vCPUs (AMD EPYC)."]}}